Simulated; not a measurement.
{"material": "amorphous Si₄₃Y₂₆Zr₂₄B₇ oxide", "nominal_atomic_percent": {"B": 2.47, "O": 64.73, "Si": 15.17, "Y": 9.17, "Zr": 8.47}, "how_its_cells_were_made": "The learned potential PET-MAD-S 1.6 cooled 6 melts of about 99 atoms (starting temperature 4200 to 4500 K) at 120 K/ps, with its pressure corrected to DFT's, to 45% of their starting temperature, and then to 300 K in a few ps. VASP, in r²SCAN+rVV10 without spin, then relaxed each glass's atoms and volume at 0 K. Springs kept the hot anions from pairing. So fast a quench leaves more disorder than a real glass has, and the composition may really crystallise or unmix.", "cell": "Number 2 of 6. One cell's values scatter about the glass's.", "atoms_in_the_cell": {"B": 2, "O": 66, "Si": 15, "Y": 10, "Zr": 9}, "structure": {"method": "A learned potential's quench, last relaxed in r²SCAN+rVV10 by our DFT code.", "cubic_cell_side_angstrom": 11.048, "positions_angstrom": {"B": [[3.58, 7.56, 9.86], [9.76, 6.57, 10.12]], "O": [[1.55, 4.8, 10.55], [8.7, 6.79, 9.25], [8.87, 6.06, 3.77], [10.86, 7.54, 2.64], [8.67, 2.88, 9.2], [5.98, 8.18, 3.41], [2.41, 0.53, 6.46], [4.75, 9.32, 1.05], [6.39, 9.61, 5.41], [0.64, 2.89, 5.68], [6.2, 3.39, 0.99], [6.96, 0.83, 7.12], [3.36, 8.87, 9.57], [6.02, 3.27, 9.49], [8.51, 9.24, 2.76], [0.03, 10.34, 1.44], [6.74, 6.44, 5.39], [5.7, 10.91, 3.22], [7.74, 3.02, 6.25], [10.0, 4.89, 6.57], [6.17, 9.84, 9.61], [0.46, 5.55, 4.29], [11.03, 4.84, 1.58], [0.16, 10.39, 6.92], [1.84, 8.06, 5.83], [3.99, 6.59, 8.96], [3.84, 9.38, 4.39], [2.25, 0.25, 9.06], [10.23, 0.7, 9.13], [10.78, 2.79, 10.8], [3.92, 2.29, 10.49], [5.94, 0.93, 0.15], [3.65, 7.07, 2.58], [3.53, 4.77, 4.04], [0.07, 3.02, 8.25], [7.93, 1.01, 4.62], [1.87, 3.25, 1.93], [4.37, 4.6, 7.02], [10.37, 7.45, 10.89], [6.52, 7.93, 7.86], [4.22, 4.85, 0.33], [6.72, 5.61, 10.62], [2.23, 9.05, 1.7], [6.32, 4.27, 4.16], [2.15, 1.99, 4.05], [9.57, 1.06, 6.6], [8.94, 3.28, 3.74], [3.82, 9.11, 6.98], [9.95, 5.16, 10.19], [4.26, 7.02, 5.56], [2.33, 0.59, 1.73], [4.55, 0.76, 8.15], [1.5, 4.91, 6.98], [0.5, 7.6, 8.16], [6.94, 5.04, 7.57], [4.25, 2.23, 2.35], [8.8, 9.84, 7.98], [10.13, 7.6, 5.23], [3.29, 7.23, 0.15], [8.32, 9.23, 0.13], [7.99, 1.26, 2.17], [4.7, 2.39, 5.4], [6.03, 5.84, 2.05], [2.94, 2.7, 7.76], [1.25, 10.39, 3.85], [10.46, 1.3, 3.65]], "Si": [[5.44, 9.58, 4.07], [5.5, 2.45, 10.85], [10.17, 2.32, 9.37], [3.39, 8.4, 5.6], [0.08, 4.37, 0.05], [10.4, 6.65, 3.87], [8.07, 1.45, 6.17], [2.97, 1.09, 7.89], [8.9, 1.65, 3.42], [2.71, 1.99, 2.48], [1.44, 10.35, 2.23], [0.2, 3.88, 6.9], [3.62, 8.25, 1.44], [5.79, 4.98, 0.74], [9.93, 10.95, 7.74]], "Y": [[6.9, 10.38, 1.4], [1.84, 9.31, 7.99], [2.47, 5.38, 1.59], [5.98, 2.17, 3.39], [0.17, 3.53, 3.39], [3.3, 4.28, 9.36], [7.95, 8.22, 4.58], [5.71, 2.72, 7.36], [5.74, 10.08, 7.45], [4.1, 10.88, 10.44]], "Zr": [[5.19, 6.09, 3.81], [0.82, 0.67, 5.22], [3.15, 3.56, 5.58], [7.78, 8.73, 9.34], [9.91, 8.77, 1.38], [7.85, 4.71, 9.28], [0.45, 6.7, 6.52], [5.42, 6.41, 7.22], [7.96, 4.75, 5.13]]}}, "density": {"method": "The volume that VASP's r²SCAN+rVV10 gave after the learned potential's quench.", "known_error": "It was 4% from the measured density (root mean square) in 45 oxide glasses and dense films.", "g_per_cm3": 3.95}, "thermal_conductivity": {"method": "Calculated by the harmonic theory of Allen and Feldman, in r²SCAN+rVV10 without spin, by our plane-wave PAW DFT code. That relaxed the cell's atoms again at its volume, to 0.003 eV/Å, and found its force constants by perturbation theory, at 500 eV and Γ. They were interpolated to 4×4×4 wavevectors, with the long-ranged forces of the Born charges. A mode's diffusivity sums its couplings to the others by the heat flux, and we gave that sum's delta function a Gaussian's standard deviation of 1.2 meV, which is four spacings of the lower half of the modes. The modes have Bose–Einstein statistics, and the structure is frozen at every temperature. Anharmonicity, the long free paths of sound waves, any electrons' heat and a film's interfaces are left out.", "known_error": "It usually reads low, and it failed its check on films. For about 55 bulk oxide glasses at room temperature, it gave a median 0.8 of the measured value, and 0.65 to 1.1 for eight in ten. About a quarter of those were measured as diffusivities, which we multiplied by our own heat capacities. For 19 oxide and nitride films the median was 0.8 too, but that range was 0.5 to 1.6, and it predicted the changes between one laboratory's films no better than assuming none. In–Zn and In–Ga–Zn oxides read 0.45 to 0.75, and no oxide of Hf or Zr could be checked. Other temperatures are nearly unchecked, and the cold values can be much lower still, as Si₃N₄'s was at 100 K.", "at_300_k_w_per_m_k": 0.746, "along_x_y_and_z_at_300_k_w_per_m_k": [0.721, 0.821, 0.698], "by_temperature_w_per_m_k": {"100 K": 0.405, "150 K": 0.545, "200 K": 0.637, "250 K": 0.701, "300 K": 0.746, "400 K": 0.806, "500 K": 0.842, "600 K": 0.865}}, "dielectric_response": {"method": "Perturbation theory in r²SCAN+rVV10 by our DFT code, on a shifted 2×2×2 mesh, with the ions' part from the harmonic modes at Γ. One soft mode can dominate that part in a cell.", "known_error": "These weren't themselves checked against measurements. In 356 oxide cells both constants were a median 2% above those of a method in VASP, whose static constant erred by about 25% against measured oxides. That one was 1.6 to 1.8 times too high for five of nine films with much La or Zr, and only 0.4 to 0.6 of the four highest measured constants, those of Nb₂O₅, SrTa₂O₆, LaLuO₃ and a bismuth borate.", "electronic_dielectric_constant": 3.24, "static_dielectric_constant": 12.6, "mean_born_charges_e": {"B": 2.34, "O": -2.03, "Si": 3.33, "Y": 3.73, "Zr": 4.68}}, "run_times": ["r²SCAN+rVV10 relaxation, perturbation theory with a field and Allen–Feldman sums in our DFT code (102 atoms): 510 s on 16 vCPUs (AMD EPYC)."]}